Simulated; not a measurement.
{"formula": "TaPd9Sn2", "space_group": "P4/mmm", "property": "orbital make-up of the electronic states", "method": {"name": "r²SCAN, with Löwdin's projections of the states", "program": "our DFT code", "known_error": "In our tests on 61 crystals, our DFT code and VASP agreed within 0.05 eV on a centre and 1 point on a share nine times in ten, but another choice of orbitals often changes a share by 10 to 60% of itself, and typically moves a centre by 0.1 eV, or by 0.3 for an early metal's d and 0.7 for a metal's p."}, "notes": ["Our DFT code projects the states on free atoms' orbitals, made orthogonal by Löwdin's method, and our own script averages over energy, so counts and shares are approximate.", "A shell's centre is the mean energy of the middle 80% of its filled states, over all its element's atoms, and its marks are the means around their 10% and 90% points. Its count includes its share of the bonds, so a formally empty shell has one too.", "Energies are from the Fermi level, and states are counted down to −12 eV, or −17 for Ta 5d, Sn 5s and Sn 5p. A shell may have gaps between its marks, so its centre is a mean and needn't be a level. Weight in a distant band can pull a mark far out, and the centre too.", "Densities of states are of both spins, and are converged to about 5%, except beside narrow peaks and in dips. Those at the Fermi level are averaged over about 0.1 eV, so beside a steep edge they take in its tail.", "The rest of the states lies in shells that aren't named, such as most elements' outer s, or in no orbital, as between the atoms. Most metals' empty p shells aren't projected on, so their neighbours' counts and shares take in part of that weight.", "These states are calculated without spin–orbit coupling, which would split Sn 5p and Ta 5d."], "values": {"filled_shells": {"Ta 5d": {"electrons_per_atom": 3.6, "centre_eV": -3.91, "lower_mark_eV": -6.0, "upper_mark_eV": -1.3}, "Pd 4d": {"electrons_per_atom": 9.3, "centre_eV": -3.5, "lower_mark_eV": -5.5, "upper_mark_eV": -1.6}, "Sn 5s": {"electrons_per_atom": 1.4, "centre_eV": -8.07, "lower_mark_eV": -10.0, "upper_mark_eV": -1.7}, "Sn 5p": {"electrons_per_atom": 2.5, "centre_eV": -4.53, "lower_mark_eV": -6.4, "upper_mark_eV": -1.2}}, "states_at_the_fermi_level_per_eV_per_atom": 0.26, "mean_states_per_eV_per_atom_in_ranges_from_the_fermi_level": {"−1.5 to 0 eV": 0.5, "−0.3 to 0 eV": 0.18, "0 to 0.3 eV": 0.47, "0 to 1.5 eV": 0.63}, "shares_at_the_fermi_level_percent": {"Pd 4d": 48, "Sn 5p": 28, "Ta 5d": 14, "the rest": 9}, "states_at_the_fermi_level_per_eV_per_atom_of_its_element": {"Ta 5d": 0.45, "Pd 4d": 0.17, "Sn 5s": 0.006, "Sn 5p": 0.45}}, "structure": {"cell": {"a": 3.972, "c": 11.98}, "sites": [["Ta", "1a", 0, 0, 0], ["Pd", "1c", 0.5, 0.5, 0], ["Pd", "2e", 0, 0.5, 0.5], ["Pd", "2h", 0.5, 0.5, 0.3287], ["Pd", "4i", 0, 0.5, 0.1578], ["Sn", "2g", 0, 0, 0.3353]], "relaxed_in": "r²SCAN", "starting_structure": "a calculated one from the Alexandria database"}, "ground_state": {"method": "r²SCAN", "program": "our DFT code", "energy_above_hull_meV_per_atom": 3, "magnetic_order": "none"}, "notes_on_the_results": {"notes": ["Within 1.5 eV of the Fermi level the density of states, per eV and atom and averaged over about 0.1 eV, is highest (1.09) at −1.20 eV. Within 1.5 eV of the Fermi level it is lowest (0.16) at −0.30 eV."]}, "run_times": {"this_property": ["Our DFT code, r²SCAN single point with density of states (12 atoms, 243 k-points, 1,734-point k-mesh for the density of states): 24 s on 16 vCPUs (AMD EPYC)."]}}